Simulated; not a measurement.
{"formula": "Sr2Ag2ZrS5", "space_group": "C2/m", "property": "Seebeck coefficient against doping and temperature", "of": {"carriers": "electrons"}, "method": {"name": "Boltzmann equation at a constant relaxation time, on r²SCAN's bands with spin–orbit coupling", "program": "The DFT code and BoltzTraP2 26.3.1", "known_error": "In our tests on 18 doped crystals with gaps under 1 eV in r²SCAN, it missed 76 measured coefficients by 24 μV/K in the median, and nine in ten by under 100. Our checks add no k-points between the lines that a note describes, so a value can occasionally be off by several times what they show, above all where many bands cross near an edge, as in a supercell."}, "notes": ["Each mass is that of one parabolic band with as many electrons and the same conductivity or Seebeck coefficient. Those are of the electrons alone, and count the undoped crystal's own among them.", "While one sign of carrier conducts, the coefficient depends on how the relaxation time changes with energy, and not on its length. The second set of values has scattering in proportion to the density of states, which in doped crystals missed measurements by more, nearly always falling short, and sometimes had the wrong sign.", "The highest power factor is sought among the dopings of 10¹⁷ to 10²¹ per cm³ that give the coefficient the carriers' own sign, and leave the Fermi level within 0.5 eV of the gap.", "Doping only moves the Fermi level in the static crystal's bands, which is crude at 10²¹ per cm³. Phonon drag and polarons are left out, and whether the crystal can be so doped or so heated isn't calculated.", "The remaining notes are on the crystal's structure and ground state.", "r²SCAN puts Cu's and Ag's filled d levels too high, so such a compound's gap is typically 0.6 to 1.1 eV too narrow, and can close."], "caution": "Some of these results are doubtful; see the notes after them.", "values": {"net_doping_per_cm3": [1e+18, 1e+19, 1e+20, 1e+21], "seebeck_coefficient_microvolt_per_K": {"300 K": [-479, -286, -120, -25], "600 K": [-541, -376, -188, -44], "900 K": [-188, -379, -229, -61]}, "seebeck_coefficient_with_scattering_by_density_of_states_microvolt_per_K": {"300 K": [-415, -224, -81, -18], "600 K": [-483, -322, -146, -43], "900 K": [-160, -335, -191, -62]}, "seebeck_coefficient_by_axis_microvolt_per_K": {"best conducting": {"300 K": [-486, -293, -126, -29], "600 K": [-557, -384, -195, -50], "900 K": [-280, -400, -238, -68]}, "second": {"300 K": [-466, -272, -107, 19], "600 K": [-527, -353, -163, 18], "900 K": [-31, -354, -192, 9]}, "third": {"300 K": [-434, -237, -53, -6], "600 K": [-241, -297, -105, 1], "900 K": [219, 52, -136, -13]}}, "conductivity_over_relaxation_time_1e18_per_ohm_m_s": {"300 K": [0.049, 0.49, 4.5, 32], "600 K": [0.046, 0.44, 4.2, 31], "900 K": [0.18, 0.44, 3.9, 30]}, "conductivity_over_relaxation_time_by_axis_1e18_per_ohm_m_s": {"best conducting": {"300 K": [0.11, 1.1, 11, 86], "600 K": [0.11, 1.0, 10, 84], "900 K": [0.39, 1.1, 9.6, 82]}, "second": {"300 K": [0.032, 0.32, 2.6, 8.6], "600 K": [0.026, 0.25, 2.2, 7.9], "900 K": [0.09, 0.22, 1.8, 7.1]}, "third": {"300 K": [0.0068, 0.064, 0.38, 0.47], "600 K": [0.0047, 0.036, 0.25, 0.43], "900 K": [0.053, 0.039, 0.18, 0.42]}}, "undoped_seebeck_coefficient_microvolt_per_K": {"300 K": -86, "600 K": -86, "900 K": -108}, "undoped_seebeck_coefficient_with_scattering_by_density_of_states_microvolt_per_K": {"300 K": 40, "600 K": -18, "900 K": -89}, "undoped_seebeck_coefficient_by_axis_microvolt_per_K": {"best conducting": {"300 K": -243, "600 K": -206, "900 K": -212}, "second": {"300 K": 304, "600 K": 247, "900 K": 182}, "third": {"300 K": 60, "600 K": 48, "900 K": 85}}, "undoped_conductivity_over_relaxation_time_1e18_per_ohm_m_s": {"300 K": 1.3e-05, "600 K": 0.013, "900 K": 0.17}, "undoped_conductivity_over_relaxation_time_by_axis_1e18_per_ohm_m_s": {"best conducting": {"300 K": 2.6e-05, "600 K": 0.027, "900 K": 0.36}, "second": {"300 K": 8.7e-06, "600 K": 0.008, "900 K": 0.091}, "third": {"300 K": 4.8e-06, "600 K": 0.0046, "900 K": 0.055}}, "undoped_carriers_of_each_sign_per_cm3": {"300 K": 140000000000000.0, "600 K": 1.7e+17, "900 K": 2.5e+18}, "fermi_level_above_the_conduction_band_bottom_eV": {"300 K": [-0.08, -0.01, 0.08, 0.35], "600 K": [-0.21, -0.09, 0.05, 0.34], "900 K": [-0.29, -0.19, 0.0, 0.34]}, "conductivity_mass_in_electron_masses": {"300 K": [0.57, 0.58, 0.62, 0.89], "600 K": [0.64, 0.64, 0.67, 0.91], "900 K": [0.7, 0.71, 0.73, 0.95]}, "seebeck_mass_in_electron_masses": {"300 K": [0.9, 0.91, 0.97, 0.82], "600 K": [0.93, 0.93, 0.93, 0.75], "900 K": [0.9, 0.89, 0.89, 0.69]}, "highest_power_factor_over_relaxation_time_1e10_W_per_m_K2_s": {"300 K": 6.6, "600 K": 15, "900 K": 23}, "doping_at_that_power_factor_per_cm3": {"300 K": 8e+19, "600 K": 2e+20, "900 K": 2e+20}, "seebeck_coefficient_at_that_power_factor_microvolt_per_K": {"300 K": -132, "600 K": -156, "900 K": -165}, "gap_of_these_bands_eV": 0.61}, "structure": {"cell": {"a": 13.024, "b": 3.895, "c": 10.285, "beta": 120.18}, "sites": [["Ag", "4i", 0.3496, 0, 0.5842], ["Sr", "4i", 0.1546, 0, 0.7418], ["Zr", "2a", 0, 0, 0], ["S", "2d", 0, 0.5, 0.5], ["S", "4i", 0.1716, 0, 0.2697], ["S", "4i", 0.3933, 0, 0.0571]], "relaxed_in": "r²SCAN", "starting_structure": "a calculated one, made by putting other elements into a structure from the Materials Project or the Crystallography Open Database and relaxing it with the learned potential PET-OMat"}, "ground_state": {"method": "r²SCAN", "program": "dft", "energy_above_hull_meV_per_atom": 13, "magnetic_order": "none"}, "notes_on_the_results": {"notes": ["The undoped crystal's own electrons and holes change the coefficient by 10 μV/K or more up to 10¹⁸ per cm³ at 600 K and up to 10¹⁹ at 900 K, and the second set's often at heavier doping and lower temperature too. Those values hang on the gap, and on giving electrons and holes the same relaxation time. r²SCAN usually makes a gap too narrow. HSE06 gives these bands a gap of 1.16 eV.", "The bands have a gap of 0.61 eV, against a gap of 0.61 eV without spin–orbit coupling.", "Within 0.3 eV of their bottom, the conduction bands have minima at the zone-boundary point k = (1, 0, 0) (one valley). Here k is in the reciprocal axes of the conventional cell. Valleys with a barrier of under 15 meV between them count as one. Where two bands cross, the interpolation can make the crossing look like a valley.", "The sums count the calculated bands' states within 1.2 eV of the band edges, with BoltzTraP2's limit on the Fermi function's argument (fd._FD_XMAX) set to 60. For the second set, our script finds the mean squared velocity at each energy in bins of 0.005 meV, on up to eight randomly shifted k-meshes.", "BoltzTraP2 interpolated the bands from 518 k-points that symmetry leaves distinct, and misses further points near the edges by about 1 meV. The crystal's lattice planes lie up to 8.9 Å apart, so each k-point near a band edge was put on a line of 12 across the zone, at right angles to those planes. As a check, the sums were repeated with lines of half as many, and with a Fourier series that is smoother from one line to the next, each time with other random shifts. That changes the given tables of Seebeck coefficients and conductivities by 3% or less, with a coefficient's size taken as at least 86 μV/K and at most 500.", "The undoped values hang on the gap, and the coefficient above all on the assumption that electrons and holes have the same relaxation time. At 300 K the two sets disagree even in its sign, so the bands alone don't settle it. At 300 K they hold only for a perfect crystal, since a real one's defects can outnumber so few carriers.", "The values without an axis are for grains of all orientations side by side. In so low a symmetry the axes are the conductivity's principal ones, which are found anew at each doping and temperature. It can conduct under 5% as well along the third as it does at best, so the coefficient there is of little use, and a few carriers of the other sign can set it."]}, "run_times": {"this_property": ["r²SCAN+SOC single point with band energies, 3 runs (10 atoms, 108 k-points): from 23 s (bands at 122 k-points) to 74 s (bands at 96 k-points) on 16 vCPUs, summing to 2.2 min.", "r²SCAN+SOC single point with band energies, 2 runs (10 atoms, 108 k-points): 1.7 min (bands at 141 k-points) and 3.0 min (bands at 142 k-points) on 16 vCPUs (Intel Xeon).", "BoltzTraP2, band interpolation and Boltzmann transport, 3 runs (10 atoms, 8 bands): from 15 s to 20 s (both of those: 518 irreducible k-points) on 4 vCPUs (AMD EPYC), summing to 52 s.", "BoltzTraP2, band interpolation and search for valleys (10 atoms, 8 bands, 241 irreducible k-points): 3 s on 4 vCPUs (AMD EPYC).", "Together these used 1.9 vCPU-hours."]}}